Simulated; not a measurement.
{"formula": "SrAg2", "space_group": "Imma", "property": "surface energy and work function", "of": {"face": "(0 0 1)", "termination": "Sr, with 2 Ag at 0.98 Å beneath it as cut"}, "method": {"name": "r²SCAN on a slab", "program": "dft", "known_error": "In our r²SCAN tests, work functions were 0.2 eV too low on average and up to 0.7 (37 faces of 16 crystals), and five elements' mean surface energies within 21% of measurement; compounds' are untested."}, "notes": ["The surface stress is rough: in our test on one face of a metal, it went from 0.8 to 1.9 N/m with the mesh and the thickness.", "The cut breaks 32.3 Sr–Ag (3.32 to 3.48 Å), 5.4 Ag–Ag (2.82 Å) and 5.4 Sr–Sr (3.92 Å) bonds per nm², for the two new faces together.", "The slab is bare and stoichiometric. A learned potential (PET-OMat) chose its cut and starting positions, from which r²SCAN relaxed it. A reconstruction may have been missed, and no other thickness was tried."], "caution": "The crystal's structure or ground state is in some doubt; see the notes after the results.", "structure": {"cell": {"a": 4.829, "b": 7.703, "c": 8.231}, "sites": [["Sr", "4e", 0, 0.25, 0.0446], ["Ag", "8h", 0, 0.0554, 0.6634]], "relaxed_in": "r²SCAN", "starting_structure": "a measured one from the Crystallography Open Database", "slab": {"atoms": 24, "thickness_A": 16.5, "surface_cell": {"a": 4.83, "b": 7.7, "gamma": 90.0}}}, "values": {"surface_energy_J_per_m2": 0.82, "work_function_eV": 2.41, "tensile_surface_stress_averaged_over_directions_N_per_m": 0.8, "outer_atoms_move_out_from_slab_middle_A": {"Sr": -0.18}}, "ground_state": {"method": "r²SCAN", "program": "dft", "energy_above_hull_meV_per_atom": 0, "magnetic_order": "none"}, "notes_on_the_results": {"notes": ["Another cut of this face gives 0.8 J/m².", "The remaining notes are on the crystal's structure and ground state.", "Learned potentials relaxed some other structures of this formula and put them higher, and DFT didn't calculate them, so one may still be lower."]}, "run_times": {"this_property": ["The learned potential PET-OMat, first guess at the structure, which DFT may not use (6 atoms): 14 s on 4 vCPUs (Intel Xeon).", "The learned potential PET-OMat, screening and relaxations of candidate slabs, 3 runs (at most 112 atoms): from 34 s (1 face) to 98 s (12 faces) on 16 vCPUs (Intel Xeon), summing to 2.8 min.", "r²SCAN relaxation in a fixed cell, 2 runs (18 atoms, 64 k-points, cell with vacuum, 3 steps): 44 to 48 s each on 4 vCPUs (AMD EPYC 9R45).", "r²SCAN relaxation in a fixed cell, 4 runs (24 atoms, cell with vacuum, 3 steps): from 28 s to 31 s (both of those: 40 k-points) on 16 vCPUs (AMD EPYC), summing to 2.0 min.", "r²SCAN single point, 3 runs: from 59 s to 1.8 min (both of those: 18 atoms, 144 k-points, cell with vacuum) on 4 vCPUs, summing to 3.9 min.", "r²SCAN single point, 6 runs: from 18 s (6 atoms, 1,296 k-points) to 48 s (24 atoms, 96 k-points, cell with vacuum) on 16 vCPUs, summing to 3.2 min.", "Together these used 2.5 vCPU-hours.", "These runs were for 6 cuts of its faces together."]}}